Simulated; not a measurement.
{"series": "the passivants of one O vacancy (at O99, a vacancy of O) in a stack of HfO₂/SiO₂ on Si₀.₇₅Ge₀.₂₅(001), by the passivant", "what_changes": "the passivant", "about": "These values are gathered from the members' own records, and the series may have further members that aren't given here. A pair of members is compared in the methods that have both. The methods disagree on it if two put it in opposite orders, each by more than any stated margin, and it's otherwise too close to tell if one is within that margin. Signs are counted likewise. A percentage is null where the mean size is within the margin. Agreement between methods doesn't show that they're right.", "quantities": [{"quantity": "the binding energy against the free atoms or radicals, in eV, with the Fermi level at mid-gap in Si₀.₇₅Ge₀.₂₅", "methods_and_checks": ["Plane-wave PAW DFT, with waves that fade out about a cutoff of 510 eV and end at 561, the one k-point (¼, ¼, ¼) and 0.01 eV of Gaussian smearing. The meta-GGA r²SCAN and the screened hybrid HSE06 each relaxed all the atoms, at a fixed lattice. The learned potential PET-MAD proposed the forms. Each defect is in its lowest held charge, and a group such as OH is whole unless a note says otherwise. A layer's band edges are calculated apart, in the same functional on a k-mesh, and lined up by the potential at its inner atoms. They are the bulk material's, and lack a thin layer's confinement, though a monolayer's are those of the lone sheet. A crystal's have r²SCAN's shift from spin–orbit coupling, which nothing else has, and a glass's lie in the tails of its bands. Against 10 measured activation energies of H₂'s reaction with dangling bonds and of the H's loss, with zero-point terms, HSE06 was 0.35 eV off on average (16% of their size). That missed our marks, but beat predicting no change between like cases. The others' mean misses were: HISS 0.36 eV (17%), r²SCAN 0.39 eV (18%). At the Si and Ge of a channel, its barriers counted from H₂ in the gas were on average 0.33 eV too low (21%), and its energies to free an H atom 0.48 eV too high (18%). Some of the measured barriers count from H₂ dissolved in the oxide, which could move that first error by 0.1 eV (6%) either way. Those are all in Si, SiGe, SiC or SiO₂, and no other material's, passivant's or step's energy was checked. r²SCAN's anharmonic X–H stretches were on average 2.6% from 12 measured ones, some of them on free surfaces. That failed our check, as it did no better between like cases than predicting no change. Against 10 measured levels of dangling bonds at Si and SiC under SiO₂, HSE06 was 0.58 eV off on average (28% of the gap). That failed our check, as it did no better between like cases than predicting no change. On Si its +1/0 levels were on average 0.31 eV too low (28%), and its 0/−1 levels 0.13 eV too high (12%). On SiC those of a C adatom over a second-layer C, which may not be the measured centre, were 2.01 eV too high (62%). Against 46 measured levels of main-group defects in bulk crystals, placed in the middle of such stacks' channels, HSE06 gave a value for 43, and was 0.13 eV off on average (7% of the gap). That missed our marks, but beat predicting no change between like cases. Against 24 measured levels of transition metals placed likewise, HSE06 was 0.18 eV off on average (13% of the gap). That passed our check. Against 9 measured levels in insulators, which are less surely assigned, HSE06 gave a value for 7, and was 0.54 eV off on average (8% of the insulator's calculated gap), mostly too low. That missed our marks, but beat predicting no change between like cases. Against 36 measured valence offsets at insulators, HSE06 was 0.73 eV off on average (36% of their size), mostly too low. That missed our marks, but beat predicting no change between like cases. HSE06's isotropic hyperfine couplings were a median of 22% from 9 measured ones. That missed our marks, but beat predicting no change between like cases. For HfO₂/SiO₂ on Si₀.₇₅Ge₀.₂₅(001), the HSE06 barrier for holes from amorphous HfO₂ into amorphous SiO₂, as a mean over its interfaces, is 0.54 eV (53%) under the median of 2 laboratories' measurements. "], "members": [{"member": "2 F", "HSE06": 9.31, "HISS": 9.62, "r²SCAN": 9.78}, {"member": "2 H", "note": "In HSE06's charge +2 the passivant has left the vacancy's neighbours, and bonds only to O107 and O97. That charge's energies and levels are those of the open vacancy with the passivant beside it. In HSE06's charge +1 the passivant has left the vacancy's neighbours, and bonds only to O107 and O97. That charge's energies and levels are those of the open vacancy with the passivant beside it.", "HSE06": 4.64, "HISS": 4.8, "r²SCAN": 4.81}, {"member": "F", "note": "At mid-gap HSE06 has the charge 0 when bare, and +1 with the passivant.", "HSE06": 4.0, "HISS": 4.2, "r²SCAN": 4.18}, {"member": "H", "note": "At mid-gap HSE06 has the charge 0 when bare, and +1 with the passivant.", "HSE06": 1.51, "HISS": 1.56, "r²SCAN": 1.59}, {"member": "H and F", "HSE06": 7.09, "HISS": 7.31, "r²SCAN": 7.4}, {"member": "H and OH", "HSE06": 5.95, "HISS": 6.15, "r²SCAN": 6.2}, {"member": "N", "note": "At mid-gap HSE06 has the charge 0 when bare, and −1 with the passivant. With the passivant: In HSE06's charge 0 the unpaired carrier is diffuse, with 47% of its spin near the defect and at most 15% on any atom, and the level 0/−1 lies near or past a band edge. So that may be a shallow state which this small cell confines, and whose depth it can't give.", "HSE06": 5.46, "HISS": 5.36, "r²SCAN": 5.69}, {"member": "NH", "HSE06": 5.3, "HISS": 5.42, "r²SCAN": 5.43}, {"member": "S", "note": "In HSE06's charge +2 and +1 the passivated vacancy has moved or spread, by the test that the bare one has. Such a charge's energies and levels include that rearrangement. With the passivant: In HSE06 these atoms have left their sites in the clean stack, by up to 2.1 Å: in charge +2 and +1, O107. The energies and levels of such a charge include that rearrangement.", "HSE06": 3.65, "HISS": 3.69, "r²SCAN": 3.86}], "agreement": {"margin": 0.05, "all methods": {"on_each_member's_sign": {"agree": 9, "disagree": 0}, "on_each_pair's_order": {"agree": 35, "disagree": 1}}, "HISS against HSE06": {"on_each_member's_sign": {"agree": 9, "disagree": 0}, "on_each_pair's_order": {"agree": 35, "disagree": 1}, "mean_difference": 0.133, "mean_absolute_difference_as_percent_of_the_mean_size": 3.0, "mean_absolute_difference_in_changes_between_members_as_percent_of_their_mean_size": 5.5}, "r²SCAN against HSE06": {"on_each_member's_sign": {"agree": 9, "disagree": 0}, "on_each_pair's_order": {"agree": 36, "disagree": 0}, "mean_difference": 0.226, "mean_absolute_difference_as_percent_of_the_mean_size": 4.3, "mean_absolute_difference_in_changes_between_members_as_percent_of_their_mean_size": 5.0}}}, {"quantity": "the energy that passivation takes up, in eV, with atoms exchanged with their elements and the Fermi level at mid-gap in Si₀.₇₅Ge₀.₂₅", "methods_and_checks": ["Plane-wave PAW DFT, with waves that fade out about a cutoff of 510 eV and end at 561, the one k-point (¼, ¼, ¼) and 0.01 eV of Gaussian smearing. The meta-GGA r²SCAN and the screened hybrid HSE06 each relaxed all the atoms, at a fixed lattice. The learned potential PET-MAD proposed the forms. Each defect is in its lowest held charge, and a group such as OH is whole unless a note says otherwise. A layer's band edges are calculated apart, in the same functional on a k-mesh, and lined up by the potential at its inner atoms. They are the bulk material's, and lack a thin layer's confinement, though a monolayer's are those of the lone sheet. A crystal's have r²SCAN's shift from spin–orbit coupling, which nothing else has, and a glass's lie in the tails of its bands. Against 10 measured activation energies of H₂'s reaction with dangling bonds and of the H's loss, with zero-point terms, HSE06 was 0.35 eV off on average (16% of their size). That missed our marks, but beat predicting no change between like cases. The others' mean misses were: HISS 0.36 eV (17%), r²SCAN 0.39 eV (18%). At the Si and Ge of a channel, its barriers counted from H₂ in the gas were on average 0.33 eV too low (21%), and its energies to free an H atom 0.48 eV too high (18%). Some of the measured barriers count from H₂ dissolved in the oxide, which could move that first error by 0.1 eV (6%) either way. Those are all in Si, SiGe, SiC or SiO₂, and no other material's, passivant's or step's energy was checked. r²SCAN's anharmonic X–H stretches were on average 2.6% from 12 measured ones, some of them on free surfaces. That failed our check, as it did no better between like cases than predicting no change. Against 10 measured levels of dangling bonds at Si and SiC under SiO₂, HSE06 was 0.58 eV off on average (28% of the gap). That failed our check, as it did no better between like cases than predicting no change. On Si its +1/0 levels were on average 0.31 eV too low (28%), and its 0/−1 levels 0.13 eV too high (12%). On SiC those of a C adatom over a second-layer C, which may not be the measured centre, were 2.01 eV too high (62%). Against 46 measured levels of main-group defects in bulk crystals, placed in the middle of such stacks' channels, HSE06 gave a value for 43, and was 0.13 eV off on average (7% of the gap). That missed our marks, but beat predicting no change between like cases. Against 24 measured levels of transition metals placed likewise, HSE06 was 0.18 eV off on average (13% of the gap). That passed our check. Against 9 measured levels in insulators, which are less surely assigned, HSE06 gave a value for 7, and was 0.54 eV off on average (8% of the insulator's calculated gap), mostly too low. That missed our marks, but beat predicting no change between like cases. Against 36 measured valence offsets at insulators, HSE06 was 0.73 eV off on average (36% of their size), mostly too low. That missed our marks, but beat predicting no change between like cases. HSE06's isotropic hyperfine couplings were a median of 22% from 9 measured ones. That missed our marks, but beat predicting no change between like cases. For HfO₂/SiO₂ on Si₀.₇₅Ge₀.₂₅(001), the HSE06 barrier for holes from amorphous HfO₂ into amorphous SiO₂, as a mean over its interfaces, is 0.54 eV (53%) under the median of 2 laboratories' measurements. "], "members": [{"member": "2 F", "HSE06": -7.76, "HISS": -8.32, "r²SCAN": -8.07}, {"member": "2 H", "note": "In HSE06's charge +2 the passivant has left the vacancy's neighbours, and bonds only to O107 and O97. That charge's energies and levels are those of the open vacancy with the passivant beside it. In HSE06's charge +1 the passivant has left the vacancy's neighbours, and bonds only to O107 and O97. That charge's energies and levels are those of the open vacancy with the passivant beside it.", "HSE06": -0.11, "HISS": -0.28, "r²SCAN": -0.14}, {"member": "F", "note": "At mid-gap HSE06 has the charge 0 when bare, and +1 with the passivant.", "HSE06": -3.22, "HISS": -3.55, "r²SCAN": -3.33}, {"member": "H", "note": "At mid-gap HSE06 has the charge 0 when bare, and +1 with the passivant.", "HSE06": 0.76, "HISS": 0.7, "r²SCAN": 0.74}, {"member": "H and F", "HSE06": -4.04, "HISS": -4.4, "r²SCAN": -4.21}, {"member": "H and OH", "HSE06": -3.3, "HISS": -3.66, "r²SCAN": -3.42}, {"member": "N", "note": "At mid-gap HSE06 has the charge 0 when bare, and −1 with the passivant. With the passivant: In HSE06's charge 0 the unpaired carrier is diffuse, with 47% of its spin near the defect and at most 15% on any atom, and the level 0/−1 lies near or past a band edge. So that may be a shallow state which this small cell confines, and whose depth it can't give.", "HSE06": -0.56, "HISS": -0.67, "r²SCAN": -0.9}, {"member": "NH", "HSE06": -1.83, "HISS": -2.12, "r²SCAN": -1.97}, {"member": "S", "note": "In HSE06's charge +2 and +1 the passivated vacancy has moved or spread, by the test that the bare one has. Such a charge's energies and levels include that rearrangement. With the passivant: In HSE06 these atoms have left their sites in the clean stack, by up to 2.1 Å: in charge +2 and +1, O107. The energies and levels of such a charge include that rearrangement.", "HSE06": -0.8, "HISS": -1.0, "r²SCAN": -0.91}], "agreement": {"margin": 0.05, "all methods": {"on_each_member's_sign": {"agree": 9, "disagree": 0}, "on_each_pair's_order": {"agree": 35, "disagree": 0, "too_close_to_tell": 1}}, "HISS against HSE06": {"on_each_member's_sign": {"agree": 9, "disagree": 0}, "on_each_pair's_order": {"agree": 36, "disagree": 0}, "mean_difference": -0.271, "mean_absolute_difference_as_percent_of_the_mean_size": 10.9, "mean_absolute_difference_in_changes_between_members_as_percent_of_their_mean_size": 6.1}, "r²SCAN against HSE06": {"on_each_member's_sign": {"agree": 9, "disagree": 0}, "on_each_pair's_order": {"agree": 35, "disagree": 0, "too_close_to_tell": 1}, "mean_difference": -0.15, "mean_absolute_difference_as_percent_of_the_mean_size": 6.0, "mean_absolute_difference_in_changes_between_members_as_percent_of_their_mean_size": 4.2}}}, {"quantity": "the level +2/+1 with the passivant, in eV over the valence edge of Si₀.₇₅Ge₀.₂₅", "methods_and_checks": ["Plane-wave PAW DFT, with waves that fade out about a cutoff of 510 eV and end at 561, the one k-point (¼, ¼, ¼) and 0.01 eV of Gaussian smearing. The meta-GGA r²SCAN and the screened hybrid HSE06 each relaxed all the atoms, at a fixed lattice. The learned potential PET-MAD proposed the forms. Each defect is in its lowest held charge, and a group such as OH is whole unless a note says otherwise. A layer's band edges are calculated apart, in the same functional on a k-mesh, and lined up by the potential at its inner atoms. They are the bulk material's, and lack a thin layer's confinement, though a monolayer's are those of the lone sheet. A crystal's have r²SCAN's shift from spin–orbit coupling, which nothing else has, and a glass's lie in the tails of its bands. Against 10 measured activation energies of H₂'s reaction with dangling bonds and of the H's loss, with zero-point terms, HSE06 was 0.35 eV off on average (16% of their size). That missed our marks, but beat predicting no change between like cases. The others' mean misses were: HISS 0.36 eV (17%), r²SCAN 0.39 eV (18%). At the Si and Ge of a channel, its barriers counted from H₂ in the gas were on average 0.33 eV too low (21%), and its energies to free an H atom 0.48 eV too high (18%). Some of the measured barriers count from H₂ dissolved in the oxide, which could move that first error by 0.1 eV (6%) either way. Those are all in Si, SiGe, SiC or SiO₂, and no other material's, passivant's or step's energy was checked. r²SCAN's anharmonic X–H stretches were on average 2.6% from 12 measured ones, some of them on free surfaces. That failed our check, as it did no better between like cases than predicting no change. Against 10 measured levels of dangling bonds at Si and SiC under SiO₂, HSE06 was 0.58 eV off on average (28% of the gap). That failed our check, as it did no better between like cases than predicting no change. On Si its +1/0 levels were on average 0.31 eV too low (28%), and its 0/−1 levels 0.13 eV too high (12%). On SiC those of a C adatom over a second-layer C, which may not be the measured centre, were 2.01 eV too high (62%). Against 46 measured levels of main-group defects in bulk crystals, placed in the middle of such stacks' channels, HSE06 gave a value for 43, and was 0.13 eV off on average (7% of the gap). That missed our marks, but beat predicting no change between like cases. Against 24 measured levels of transition metals placed likewise, HSE06 was 0.18 eV off on average (13% of the gap). That passed our check. Against 9 measured levels in insulators, which are less surely assigned, HSE06 gave a value for 7, and was 0.54 eV off on average (8% of the insulator's calculated gap), mostly too low. That missed our marks, but beat predicting no change between like cases. Against 36 measured valence offsets at insulators, HSE06 was 0.73 eV off on average (36% of their size), mostly too low. That missed our marks, but beat predicting no change between like cases. HSE06's isotropic hyperfine couplings were a median of 22% from 9 measured ones. That missed our marks, but beat predicting no change between like cases. For HfO₂/SiO₂ on Si₀.₇₅Ge₀.₂₅(001), the HSE06 barrier for holes from amorphous HfO₂ into amorphous SiO₂, as a mean over its interfaces, is 0.54 eV (53%) under the median of 2 laboratories' measurements. "], "members": [{"member": "2 F", "note": "In HSE06 these two charges are never the lowest together.", "HSE06": 0.09, "HISS": 0.22, "TASK": -0.19, "r²SCAN": -0.18}, {"member": "2 H", "note": "In HSE06 these two charges are never the lowest together. In HSE06's charge +2 the passivant has left the vacancy's neighbours, and bonds only to O107 and O97. That charge's energies and levels are those of the open vacancy with the passivant beside it. In HSE06's charge +1 the passivant has left the vacancy's neighbours, and bonds only to O107 and O97. That charge's energies and levels are those of the open vacancy with the passivant beside it.", "HSE06": 0.0, "HISS": 0.03, "TASK": 0.01, "r²SCAN": -0.24}, {"member": "S", "note": "In HSE06 these two charges are never the lowest together. In HSE06's charge +2 and +1 the passivated vacancy has moved or spread, by the test that the bare one has. Such a charge's energies and levels include that rearrangement. With the passivant: In HSE06 these atoms have left their sites in the clean stack, by up to 2.1 Å: in charge +2 and +1, O107. The energies and levels of such a charge include that rearrangement.", "HSE06": -0.08, "HISS": -0.03, "TASK": -0.42}], "agreement": {"margin": 0.05, "HISS against HSE06": {"on_each_member's_sign": {"agree": 1, "disagree": 0, "too_close_to_tell": 2}, "on_each_pair's_order": {"agree": 3, "disagree": 0}, "mean_difference": 0.07, "mean_absolute_difference_as_percent_of_the_mean_size": 123.5, "mean_absolute_difference_in_changes_between_members_as_percent_of_their_mean_size": 58.8}, "TASK against HSE06": {"on_each_member's_sign": {"agree": 1, "disagree": 1, "too_close_to_tell": 1}, "on_each_pair's_order": {"agree": 2, "disagree": 1}, "mean_difference": -0.203, "mean_absolute_difference_as_percent_of_the_mean_size": 370.6, "mean_absolute_difference_in_changes_between_members_as_percent_of_their_mean_size": 205.9}, "r²SCAN against HSE06": {"on_each_member's_sign": {"agree": 0, "disagree": 1, "too_close_to_tell": 1}, "on_each_pair's_order": {"agree": 1, "disagree": 0}, "mean_difference": -0.255, "mean_absolute_difference_as_percent_of_the_mean_size": null, "mean_absolute_difference_in_changes_between_members_as_percent_of_their_mean_size": 33.3}}}, {"quantity": "the level +2/0 with the passivant, in eV over the valence edge of Si₀.₇₅Ge₀.₂₅", "methods_and_checks": ["Plane-wave PAW DFT, with waves that fade out about a cutoff of 510 eV and end at 561, the one k-point (¼, ¼, ¼) and 0.01 eV of Gaussian smearing. The meta-GGA r²SCAN and the screened hybrid HSE06 each relaxed all the atoms, at a fixed lattice. The learned potential PET-MAD proposed the forms. Each defect is in its lowest held charge, and a group such as OH is whole unless a note says otherwise. A layer's band edges are calculated apart, in the same functional on a k-mesh, and lined up by the potential at its inner atoms. They are the bulk material's, and lack a thin layer's confinement, though a monolayer's are those of the lone sheet. A crystal's have r²SCAN's shift from spin–orbit coupling, which nothing else has, and a glass's lie in the tails of its bands. Against 10 measured activation energies of H₂'s reaction with dangling bonds and of the H's loss, with zero-point terms, HSE06 was 0.35 eV off on average (16% of their size). That missed our marks, but beat predicting no change between like cases. The others' mean misses were: HISS 0.36 eV (17%), r²SCAN 0.39 eV (18%). At the Si and Ge of a channel, its barriers counted from H₂ in the gas were on average 0.33 eV too low (21%), and its energies to free an H atom 0.48 eV too high (18%). Some of the measured barriers count from H₂ dissolved in the oxide, which could move that first error by 0.1 eV (6%) either way. Those are all in Si, SiGe, SiC or SiO₂, and no other material's, passivant's or step's energy was checked. r²SCAN's anharmonic X–H stretches were on average 2.6% from 12 measured ones, some of them on free surfaces. That failed our check, as it did no better between like cases than predicting no change. Against 10 measured levels of dangling bonds at Si and SiC under SiO₂, HSE06 was 0.58 eV off on average (28% of the gap). That failed our check, as it did no better between like cases than predicting no change. On Si its +1/0 levels were on average 0.31 eV too low (28%), and its 0/−1 levels 0.13 eV too high (12%). On SiC those of a C adatom over a second-layer C, which may not be the measured centre, were 2.01 eV too high (62%). Against 46 measured levels of main-group defects in bulk crystals, placed in the middle of such stacks' channels, HSE06 gave a value for 43, and was 0.13 eV off on average (7% of the gap). That missed our marks, but beat predicting no change between like cases. Against 24 measured levels of transition metals placed likewise, HSE06 was 0.18 eV off on average (13% of the gap). That passed our check. Against 9 measured levels in insulators, which are less surely assigned, HSE06 gave a value for 7, and was 0.54 eV off on average (8% of the insulator's calculated gap), mostly too low. That missed our marks, but beat predicting no change between like cases. Against 36 measured valence offsets at insulators, HSE06 was 0.73 eV off on average (36% of their size), mostly too low. That missed our marks, but beat predicting no change between like cases. HSE06's isotropic hyperfine couplings were a median of 22% from 9 measured ones. That missed our marks, but beat predicting no change between like cases. For HfO₂/SiO₂ on Si₀.₇₅Ge₀.₂₅(001), the HSE06 barrier for holes from amorphous HfO₂ into amorphous SiO₂, as a mean over its interfaces, is 0.54 eV (53%) under the median of 2 laboratories' measurements. "], "members": [{"member": "2 F", "HSE06": -0.85, "HISS": -0.76, "TASK": -1.15, "r²SCAN": -1.07}, {"member": "2 H", "note": "In HSE06's charge +2 the passivant has left the vacancy's neighbours, and bonds only to O107 and O97. That charge's energies and levels are those of the open vacancy with the passivant beside it. In HSE06's charge +1 the passivant has left the vacancy's neighbours, and bonds only to O107 and O97. That charge's energies and levels are those of the open vacancy with the passivant beside it.", "HSE06": -1.18, "HISS": -1.16, "TASK": -1.78, "r²SCAN": -1.52}, {"member": "S", "note": "In HSE06's charge +2 and +1 the passivated vacancy has moved or spread, by the test that the bare one has. Such a charge's energies and levels include that rearrangement. With the passivant: In HSE06 these atoms have left their sites in the clean stack, by up to 2.1 Å: in charge +2 and +1, O107. The energies and levels of such a charge include that rearrangement.", "HSE06": -1.65, "HISS": -1.57, "TASK": -2.03, "r²SCAN": -1.86}], "agreement": {"margin": 0.05, "HISS against HSE06": {"on_each_member's_sign": {"agree": 3, "disagree": 0}, "on_each_pair's_order": {"agree": 3, "disagree": 0}, "mean_difference": 0.0633, "mean_absolute_difference_as_percent_of_the_mean_size": 5.2, "mean_absolute_difference_in_changes_between_members_as_percent_of_their_mean_size": 8.7}, "TASK against HSE06": {"on_each_member's_sign": {"agree": 3, "disagree": 0}, "on_each_pair's_order": {"agree": 3, "disagree": 0}, "mean_difference": -0.427, "mean_absolute_difference_as_percent_of_the_mean_size": 34.8, "mean_absolute_difference_in_changes_between_members_as_percent_of_their_mean_size": 37.5}, "r²SCAN against HSE06": {"on_each_member's_sign": {"agree": 3, "disagree": 0}, "on_each_pair's_order": {"agree": 3, "disagree": 0}, "mean_difference": -0.257, "mean_absolute_difference_as_percent_of_the_mean_size": 20.9, "mean_absolute_difference_in_changes_between_members_as_percent_of_their_mean_size": 16.2}}}, {"quantity": "the level +1/0 with the passivant, in eV over the valence edge of Si₀.₇₅Ge₀.₂₅", "methods_and_checks": ["Plane-wave PAW DFT, with waves that fade out about a cutoff of 510 eV and end at 561, the one k-point (¼, ¼, ¼) and 0.01 eV of Gaussian smearing. The meta-GGA r²SCAN and the screened hybrid HSE06 each relaxed all the atoms, at a fixed lattice. The learned potential PET-MAD proposed the forms. Each defect is in its lowest held charge, and a group such as OH is whole unless a note says otherwise. A layer's band edges are calculated apart, in the same functional on a k-mesh, and lined up by the potential at its inner atoms. They are the bulk material's, and lack a thin layer's confinement, though a monolayer's are those of the lone sheet. A crystal's have r²SCAN's shift from spin–orbit coupling, which nothing else has, and a glass's lie in the tails of its bands. Against 10 measured activation energies of H₂'s reaction with dangling bonds and of the H's loss, with zero-point terms, HSE06 was 0.35 eV off on average (16% of their size). That missed our marks, but beat predicting no change between like cases. The others' mean misses were: HISS 0.36 eV (17%), r²SCAN 0.39 eV (18%). At the Si and Ge of a channel, its barriers counted from H₂ in the gas were on average 0.33 eV too low (21%), and its energies to free an H atom 0.48 eV too high (18%). Some of the measured barriers count from H₂ dissolved in the oxide, which could move that first error by 0.1 eV (6%) either way. Those are all in Si, SiGe, SiC or SiO₂, and no other material's, passivant's or step's energy was checked. r²SCAN's anharmonic X–H stretches were on average 2.6% from 12 measured ones, some of them on free surfaces. That failed our check, as it did no better between like cases than predicting no change. Against 10 measured levels of dangling bonds at Si and SiC under SiO₂, HSE06 was 0.58 eV off on average (28% of the gap). That failed our check, as it did no better between like cases than predicting no change. On Si its +1/0 levels were on average 0.31 eV too low (28%), and its 0/−1 levels 0.13 eV too high (12%). On SiC those of a C adatom over a second-layer C, which may not be the measured centre, were 2.01 eV too high (62%). Against 46 measured levels of main-group defects in bulk crystals, placed in the middle of such stacks' channels, HSE06 gave a value for 43, and was 0.13 eV off on average (7% of the gap). That missed our marks, but beat predicting no change between like cases. Against 24 measured levels of transition metals placed likewise, HSE06 was 0.18 eV off on average (13% of the gap). That passed our check. Against 9 measured levels in insulators, which are less surely assigned, HSE06 gave a value for 7, and was 0.54 eV off on average (8% of the insulator's calculated gap), mostly too low. That missed our marks, but beat predicting no change between like cases. Against 36 measured valence offsets at insulators, HSE06 was 0.73 eV off on average (36% of their size), mostly too low. That missed our marks, but beat predicting no change between like cases. HSE06's isotropic hyperfine couplings were a median of 22% from 9 measured ones. That missed our marks, but beat predicting no change between like cases. For HfO₂/SiO₂ on Si₀.₇₅Ge₀.₂₅(001), the HSE06 barrier for holes from amorphous HfO₂ into amorphous SiO₂, as a mean over its interfaces, is 0.54 eV (53%) under the median of 2 laboratories' measurements. "], "members": [{"member": "2 F", "note": "In HSE06 these two charges are never the lowest together.", "HSE06": -1.79, "HISS": -1.74, "TASK": -2.1, "r²SCAN": -1.95}, {"member": "2 H", "note": "In HSE06 these two charges are never the lowest together. In HSE06's charge +2 the passivant has left the vacancy's neighbours, and bonds only to O107 and O97. That charge's energies and levels are those of the open vacancy with the passivant beside it. In HSE06's charge +1 the passivant has left the vacancy's neighbours, and bonds only to O107 and O97. That charge's energies and levels are those of the open vacancy with the passivant beside it.", "HSE06": -2.36, "HISS": -2.35, "TASK": -3.58, "r²SCAN": -2.8}, {"member": "F", "note": "In HSE06 these two charges are never the lowest together.", "HSE06": 0.71, "HISS": 0.91, "TASK": 0.5, "r²SCAN": 0.41}, {"member": "H", "note": "In HSE06 these two charges are never the lowest together.", "HSE06": 0.65, "HISS": 0.77, "TASK": 0.55, "r²SCAN": 0.41}, {"member": "N", "note": "With the passivant: In HSE06's charge 0 the unpaired carrier is diffuse, with 47% of its spin near the defect and at most 15% on any atom, and the level 0/−1 lies near or past a band edge. So that may be a shallow state which this small cell confines, and whose depth it can't give.", "HSE06": -0.49, "HISS": -0.32, "TASK": -0.97, "r²SCAN": -0.88}, {"member": "S", "note": "In HSE06 these two charges are never the lowest together. In HSE06's charge +2 and +1 the passivated vacancy has moved or spread, by the test that the bare one has. Such a charge's energies and levels include that rearrangement. With the passivant: In HSE06 these atoms have left their sites in the clean stack, by up to 2.1 Å: in charge +2 and +1, O107. The energies and levels of such a charge include that rearrangement.", "HSE06": -3.22, "HISS": -3.11, "TASK": -3.63}], "agreement": {"margin": 0.05, "HISS against HSE06": {"on_each_member's_sign": {"agree": 6, "disagree": 0}, "on_each_pair's_order": {"agree": 15, "disagree": 0}, "mean_difference": 0.11, "mean_absolute_difference_as_percent_of_the_mean_size": 7.2, "mean_absolute_difference_in_changes_between_members_as_percent_of_their_mean_size": 4.4}, "TASK against HSE06": {"on_each_member's_sign": {"agree": 6, "disagree": 0}, "on_each_pair's_order": {"agree": 13, "disagree": 0, "too_close_to_tell": 2}, "mean_difference": -0.455, "mean_absolute_difference_as_percent_of_the_mean_size": 29.6, "mean_absolute_difference_in_changes_between_members_as_percent_of_their_mean_size": 21.7}, "r²SCAN against HSE06": {"on_each_member's_sign": {"agree": 5, "disagree": 0}, "on_each_pair's_order": {"agree": 9, "disagree": 0, "too_close_to_tell": 1}, "mean_difference": -0.306, "mean_absolute_difference_as_percent_of_the_mean_size": 25.5, "mean_absolute_difference_in_changes_between_members_as_percent_of_their_mean_size": 8.3}}}, {"quantity": "the level +1/−1 with the passivant, in eV over the valence edge of Si₀.₇₅Ge₀.₂₅", "methods_and_checks": ["Plane-wave PAW DFT, with waves that fade out about a cutoff of 510 eV and end at 561, the one k-point (¼, ¼, ¼) and 0.01 eV of Gaussian smearing. The meta-GGA r²SCAN and the screened hybrid HSE06 each relaxed all the atoms, at a fixed lattice. The learned potential PET-MAD proposed the forms. Each defect is in its lowest held charge, and a group such as OH is whole unless a note says otherwise. A layer's band edges are calculated apart, in the same functional on a k-mesh, and lined up by the potential at its inner atoms. They are the bulk material's, and lack a thin layer's confinement, though a monolayer's are those of the lone sheet. A crystal's have r²SCAN's shift from spin–orbit coupling, which nothing else has, and a glass's lie in the tails of its bands. Against 10 measured activation energies of H₂'s reaction with dangling bonds and of the H's loss, with zero-point terms, HSE06 was 0.35 eV off on average (16% of their size). That missed our marks, but beat predicting no change between like cases. The others' mean misses were: HISS 0.36 eV (17%), r²SCAN 0.39 eV (18%). At the Si and Ge of a channel, its barriers counted from H₂ in the gas were on average 0.33 eV too low (21%), and its energies to free an H atom 0.48 eV too high (18%). Some of the measured barriers count from H₂ dissolved in the oxide, which could move that first error by 0.1 eV (6%) either way. Those are all in Si, SiGe, SiC or SiO₂, and no other material's, passivant's or step's energy was checked. r²SCAN's anharmonic X–H stretches were on average 2.6% from 12 measured ones, some of them on free surfaces. That failed our check, as it did no better between like cases than predicting no change. Against 10 measured levels of dangling bonds at Si and SiC under SiO₂, HSE06 was 0.58 eV off on average (28% of the gap). That failed our check, as it did no better between like cases than predicting no change. On Si its +1/0 levels were on average 0.31 eV too low (28%), and its 0/−1 levels 0.13 eV too high (12%). On SiC those of a C adatom over a second-layer C, which may not be the measured centre, were 2.01 eV too high (62%). Against 46 measured levels of main-group defects in bulk crystals, placed in the middle of such stacks' channels, HSE06 gave a value for 43, and was 0.13 eV off on average (7% of the gap). That missed our marks, but beat predicting no change between like cases. Against 24 measured levels of transition metals placed likewise, HSE06 was 0.18 eV off on average (13% of the gap). That passed our check. Against 9 measured levels in insulators, which are less surely assigned, HSE06 gave a value for 7, and was 0.54 eV off on average (8% of the insulator's calculated gap), mostly too low. That missed our marks, but beat predicting no change between like cases. Against 36 measured valence offsets at insulators, HSE06 was 0.73 eV off on average (36% of their size), mostly too low. That missed our marks, but beat predicting no change between like cases. HSE06's isotropic hyperfine couplings were a median of 22% from 9 measured ones. That missed our marks, but beat predicting no change between like cases. For HfO₂/SiO₂ on Si₀.₇₅Ge₀.₂₅(001), the HSE06 barrier for holes from amorphous HfO₂ into amorphous SiO₂, as a mean over its interfaces, is 0.54 eV (53%) under the median of 2 laboratories' measurements. "], "members": [{"member": "F", "HSE06": 0.52, "HISS": 0.77, "TASK": 0.2, "r²SCAN": 0.28}, {"member": "H", "HSE06": 0.61, "HISS": 0.82, "TASK": 0.41, "r²SCAN": 0.38}], "agreement": {"margin": 0.05, "HISS against HSE06": {"on_each_member's_sign": {"agree": 2, "disagree": 0}, "on_each_pair's_order": {"agree": 0, "disagree": 0, "too_close_to_tell": 1}, "mean_difference": 0.23, "mean_absolute_difference_as_percent_of_the_mean_size": 40.7, "mean_absolute_difference_in_changes_between_members_as_percent_of_their_mean_size": 44.4}, "TASK against HSE06": {"on_each_member's_sign": {"agree": 2, "disagree": 0}, "on_each_pair's_order": {"agree": 1, "disagree": 0}, "mean_difference": -0.26, "mean_absolute_difference_as_percent_of_the_mean_size": 46.0, "mean_absolute_difference_in_changes_between_members_as_percent_of_their_mean_size": 133.3}, "r²SCAN against HSE06": {"on_each_member's_sign": {"agree": 2, "disagree": 0}, "on_each_pair's_order": {"agree": 1, "disagree": 0}, "mean_difference": -0.235, "mean_absolute_difference_as_percent_of_the_mean_size": 41.6, "mean_absolute_difference_in_changes_between_members_as_percent_of_their_mean_size": 11.1}}}, {"quantity": "the level 0/−1 with the passivant, in eV over the valence edge of Si₀.₇₅Ge₀.₂₅", "methods_and_checks": ["Plane-wave PAW DFT, with waves that fade out about a cutoff of 510 eV and end at 561, the one k-point (¼, ¼, ¼) and 0.01 eV of Gaussian smearing. The meta-GGA r²SCAN and the screened hybrid HSE06 each relaxed all the atoms, at a fixed lattice. The learned potential PET-MAD proposed the forms. Each defect is in its lowest held charge, and a group such as OH is whole unless a note says otherwise. A layer's band edges are calculated apart, in the same functional on a k-mesh, and lined up by the potential at its inner atoms. They are the bulk material's, and lack a thin layer's confinement, though a monolayer's are those of the lone sheet. A crystal's have r²SCAN's shift from spin–orbit coupling, which nothing else has, and a glass's lie in the tails of its bands. Against 10 measured activation energies of H₂'s reaction with dangling bonds and of the H's loss, with zero-point terms, HSE06 was 0.35 eV off on average (16% of their size). That missed our marks, but beat predicting no change between like cases. The others' mean misses were: HISS 0.36 eV (17%), r²SCAN 0.39 eV (18%). At the Si and Ge of a channel, its barriers counted from H₂ in the gas were on average 0.33 eV too low (21%), and its energies to free an H atom 0.48 eV too high (18%). Some of the measured barriers count from H₂ dissolved in the oxide, which could move that first error by 0.1 eV (6%) either way. Those are all in Si, SiGe, SiC or SiO₂, and no other material's, passivant's or step's energy was checked. r²SCAN's anharmonic X–H stretches were on average 2.6% from 12 measured ones, some of them on free surfaces. That failed our check, as it did no better between like cases than predicting no change. Against 10 measured levels of dangling bonds at Si and SiC under SiO₂, HSE06 was 0.58 eV off on average (28% of the gap). That failed our check, as it did no better between like cases than predicting no change. On Si its +1/0 levels were on average 0.31 eV too low (28%), and its 0/−1 levels 0.13 eV too high (12%). On SiC those of a C adatom over a second-layer C, which may not be the measured centre, were 2.01 eV too high (62%). Against 46 measured levels of main-group defects in bulk crystals, placed in the middle of such stacks' channels, HSE06 gave a value for 43, and was 0.13 eV off on average (7% of the gap). That missed our marks, but beat predicting no change between like cases. Against 24 measured levels of transition metals placed likewise, HSE06 was 0.18 eV off on average (13% of the gap). That passed our check. Against 9 measured levels in insulators, which are less surely assigned, HSE06 gave a value for 7, and was 0.54 eV off on average (8% of the insulator's calculated gap), mostly too low. That missed our marks, but beat predicting no change between like cases. Against 36 measured valence offsets at insulators, HSE06 was 0.73 eV off on average (36% of their size), mostly too low. That missed our marks, but beat predicting no change between like cases. HSE06's isotropic hyperfine couplings were a median of 22% from 9 measured ones. That missed our marks, but beat predicting no change between like cases. For HfO₂/SiO₂ on Si₀.₇₅Ge₀.₂₅(001), the HSE06 barrier for holes from amorphous HfO₂ into amorphous SiO₂, as a mean over its interfaces, is 0.54 eV (53%) under the median of 2 laboratories' measurements. "], "members": [{"member": "F", "note": "In HSE06 these two charges are never the lowest together.", "HSE06": 0.34, "HISS": 0.64, "TASK": -0.11, "r²SCAN": 0.16}, {"member": "H", "note": "In HSE06 these two charges are never the lowest together.", "HSE06": 0.57, "HISS": 0.88, "TASK": 0.27, "r²SCAN": 0.35}, {"member": "N", "note": "With the passivant: In HSE06's charge 0 the unpaired carrier is diffuse, with 47% of its spin near the defect and at most 15% on any atom, and the level 0/−1 lies near or past a band edge. So that may be a shallow state which this small cell confines, and whose depth it can't give.", "HSE06": 0.17, "HISS": 0.22, "TASK": 0.08, "r²SCAN": 0.1}], "agreement": {"margin": 0.05, "HISS against HSE06": {"on_each_member's_sign": {"agree": 3, "disagree": 0}, "on_each_pair's_order": {"agree": 3, "disagree": 0}, "mean_difference": 0.22, "mean_absolute_difference_as_percent_of_the_mean_size": 61.1, "mean_absolute_difference_in_changes_between_members_as_percent_of_their_mean_size": 65.0}, "TASK against HSE06": {"on_each_member's_sign": {"agree": 2, "disagree": 1}, "on_each_pair's_order": {"agree": 2, "disagree": 1}, "mean_difference": -0.28, "mean_absolute_difference_as_percent_of_the_mean_size": 77.8, "mean_absolute_difference_in_changes_between_members_as_percent_of_their_mean_size": 90.0}, "r²SCAN against HSE06": {"on_each_member's_sign": {"agree": 3, "disagree": 0}, "on_each_pair's_order": {"agree": 3, "disagree": 0}, "mean_difference": -0.157, "mean_absolute_difference_as_percent_of_the_mean_size": 43.5, "mean_absolute_difference_in_changes_between_members_as_percent_of_their_mean_size": 37.5}}}]}